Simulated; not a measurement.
{"material": "amorphous Si₀.₇Sr₀.₃O₁.₇ on GaN", "family": "amorphous insulators on GaN and silicon carbide", "design": {"channel": "GaN", "host": "Si", "guest": "Sr", "share": 0.3, "nitrogen": 0}, "what": "one cell of amorphous Si₀.₇Sr₀.₃O₁.₇", "formula": "Sr12O68Si28", "method": "Quenched from the melt with the learned potential PET-MAD, which also gave the vibrations, and relaxed with its cell in r²SCAN (our DFT code). The gap with vibrations is from one snapshot, so its difference from the gap at rest is noisy. A gap is at Γ. It passes over one filled level for every 20 anions, and up to as many empty ones that are spread over fewer than ten atoms. The optical permittivity is from r²SCAN in VASP.", "check_against_measurements": {"summary": "Barriers for holes were compared with 18 photoemission values from three groups, mostly of simple oxides on GaN. A change of insulator within one group's values was 0.63 eV off, against 1.03 eV for predicting no change, but among the metal oxides alone it was hardly better than predicting no change. Barriers for electrons failed the same check (1.6 eV off, no better than no change), and oxynitrides, the interface's own dipole and the other properties are unchecked.", "properties": {"barrier for holes": {"bar": "missed, with an error in a change of 0.63 eV, where 0.5 was allowed and predicting no change gives 1.03", "least_change_taken_as_resolved": "0.65 eV"}}, "failed": {"barrier for electrons": "an error in a change of 1.63 eV, against a bar of 0.50 and 1.60 for predicting no change"}}, "known_limit": "Against 12 measured cases on GaN and SiC, ten of this method's conduction edges were within about 0.8 eV, as often high as low. MgO's was about 3 eV too low, and that of an oxide of Al and Ti 1.5 eV too high. So a change in the barrier for electrons between insulators was no better than predicting none.", "caveats": ["By our own rule, a cell is partly crystallised if its cations' strongest Bragg peak is over half a perfect crystal's. Glassy ones have 0.15 to 0.4 of it, and some lie between.", "The hybrid's gaps of these glasses can miss those of real films by about 2 eV either way. Silica's is 9.9 eV against a measured 8.9 (Afanas'ev and Stesmans, 2000), and MgO's barriers on GaN are 2.3 eV for holes and 0.1 for electrons, against a measured 1.2 and 2.8 (Supardan and colleagues, 2019)."], "quench_ps": 13.8, "partly_crystallised": false, "density_g_cm3": 2.847, "optical_permittivity_zz": 2.334, "gap_ev": {"r2scan": 4.464, "hse06": 5.503, "dielectric_dependent_pbe0": 7.969, "dielectric_dependent_pbe0_with_vibrations": 7.902}, "cations": {"Si": {"anions_around": 4.036, "median_bond_angstrom": 1.631}, "Sr": {"anions_around": 6.167, "median_bond_angstrom": 2.576}}, "largest_force_left_ev_angstrom": 0.053, "structure_from_learned_potential": {"lattice_angstrom": [[11.968, 0.0, 0.0], [0.0, 11.968, 0.0], [0.0, 0.0, 11.968]], "sites_fractional": [["Si", 0.551, 0.3901, 0.4035], ["O", 0.438, 0.7759, 0.7063], ["O", 0.0442, 0.2239, 0.3717], ["Si", 0.8649, 0.281, 0.6784], ["Sr", 0.3173, 0.9559, 0.438], ["O", 0.6639, 0.3119, 0.4246], ["O", 0.6103, 0.9016, 0.7755], ["Sr", 0.6374, 0.7963, 0.3338], ["O", 0.85, 0.2587, 0.5413], ["O", 0.1056, 0.5904, 0.1487], ["O", 0.6707, 0.9935, 0.4558], ["O", 0.0238, 0.0302, 0.4738], ["O", 0.644, 0.108, 0.6431], ["O", 0.4714, 0.1516, 0.9189], ["Sr", 0.0718, 0.0192, 0.8269], ["Si", 0.0436, 0.9038, 0.5401], ["Sr", 0.9412, 0.6427, 0.5167], ["O", 0.5643, 0.1778, 0.1973], ["Si", 0.4826, 0.823, 0.0325], ["Si", 0.2979, 0.3946, 0.7891], ["O", 0.0095, 0.814, 0.8934], ["Si", 0.7685, 0.9777, 0.0848], ["Si", 0.9576, 0.1215, 0.1286], ["Sr", 0.4933, 0.6245, 0.8261], ["O", 0.9724, 0.2524, 0.1636], ["O", 0.1662, 0.1346, 0.6966], ["O", 0.1456, 0.3355, 0.5886], ["Si", 0.0085, 0.5458, 0.234], ["O", 0.4933, 0.9517, 0.5908], ["O", 0.7902, 0.8148, 0.8653], ["O", 0.1943, 0.723, 0.0156], ["O", 0.7965, 0.4724, 0.4945], ["Si", 0.9832, 0.3076, 0.2863], ["Si", 0.6726, 0.8738, 0.8906], ["O", 0.411, 0.9871, 0.7926], ["Sr", 0.2003, 0.9965, 0.1344], ["O", 0.8977, 0.5205, 0.1576], ["O", 0.1047, 0.8167, 0.1886], ["O", 0.0462, 0.425, 0.2841], ["Si", 0.8951, 0.8014, 0.9546], ["Si", 0.4833, 0.9002, 0.7166], ["O", 0.9975, 0.9294, 0.6633], ["Si", 0.3845, 0.7853, 0.2536], ["Si", 0.7264, 0.4477, 0.949], ["Si", 0.226, 0.2293, 0.6298], ["Sr", 0.9267, 0.8258, 0.2697], ["O", 0.3936, 0.7524, 0.9559], ["Si", 0.0871, 0.4217, 0.6751], ["O", 0.1672, 0.8492, 0.5317], ["O", 0.8704, 0.1664, 0.743], ["Sr", 0.7115, 0.1248, 0.296], ["Si", 0.3801, 0.0249, 0.9208], ["Si", 0.5812, 0.0481, 0.5425], ["O", 0.9859, 0.6344, 0.3291], ["Si", 0.3761, 0.2321, 0.977], ["O", 0.3374, 0.3429, 0.9098], ["O", 0.3744, 0.2201, 0.3123], ["O", 0.2912, 0.1826, 0.5164], ["O", 0.0835, 0.5522, 0.6425], ["O", 0.599, 0.7895, 0.968], ["O", 0.6191, 0.4615, 0.8511], ["O", 0.0369, 0.0783, 0.034], ["O", 0.3948, 0.2806, 0.1018], ["O", 0.4551, 0.9542, 0.0147], ["O", 0.3237, 0.2959, 0.7], ["O", 0.7134, 0.5425, 0.0438], ["O", 0.5142, 0.381, 0.2738], ["O", 0.8124, 0.5016, 0.8454], ["O", 0.8696, 0.8901, 0.0561], ["O", 0.2921, 0.692, 0.2135], ["Si", 0.7935, 0.3434, 0.4514], ["O", 0.3516, 0.5122, 0.7573], ["O", 0.1844, 0.0558, 0.3245], ["Sr", 0.2677, 0.6821, 0.6259], ["Sr", 0.0675, 0.6152, 0.8844], ["O", 0.7301, 0.6812, 0.4832], ["O", 0.9741, 0.0535, 0.2531], ["O", 0.4899, 0.7766, 0.1584], ["O", 0.7433, 0.3445, 0.7049], ["O", 0.8235, 0.1018, 0.103], ["O", 0.4375, 0.7674, 0.3748], ["O", 0.8868, 0.6764, 0.0109], ["O", 0.738, 0.3209, 0.9732], ["O", 0.6749, 0.5526, 0.6566], ["O", 0.5818, 0.5133, 0.4516], ["O", 0.7117, 0.943, 0.1989], ["Si", 0.8101, 0.6142, 0.1105], ["Si", 0.6904, 0.5619, 0.5178], ["O", 0.493, 0.1199, 0.4634], ["O", 0.222, 0.7317, 0.8076], ["O", 0.2895, 0.1215, 0.9752], ["O", 0.3386, 0.9088, 0.2419], ["Si", 0.0633, 0.0897, 0.3588], ["O", 0.1586, 0.4148, 0.795], ["Si", 0.1727, 0.7099, 0.1508], ["Si", 0.3997, 0.2175, 0.4452], ["Sr", 0.8331, 0.0236, 0.594], ["Si", 0.4658, 0.2611, 0.2165], ["O", 0.9596, 0.3757, 0.6966], ["O", 0.9469, 0.8341, 0.4735], ["O", 0.8542, 0.3214, 0.3333], ["O", 0.2615, 0.9252, 0.9289], ["Si", 0.264, 0.7888, 0.9188], ["O", 0.4534, 0.3372, 0.4809], ["O", 0.7672, 0.6995, 0.2009], ["Sr", 0.6691, 0.1766, 0.8464], ["Si", 0.7167, 0.4676, 0.753], ["O", 0.6967, 0.9871, 0.9653]]}, "structure_after_r2scan": {"lattice_angstrom": [[12.216, -0.052, -0.235], [-0.052, 11.843, 0.013], [-0.235, 0.013, 11.802]], "sites_fractional": [["Si", 0.5589, 0.3877, 0.4012], ["O", 0.4295, 0.7685, 0.7023], ["O", 0.0495, 0.2282, 0.3729], ["Si", 0.8663, 0.2727, 0.6847], ["Sr", 0.3122, 0.9534, 0.4384], ["O", 0.6709, 0.3105, 0.4241], ["O", 0.6016, 0.8928, 0.7753], ["Sr", 0.6392, 0.8002, 0.3355], ["O", 0.8517, 0.2552, 0.5449], ["O", 0.1029, 0.5954, 0.1509], ["O", 0.6628, 0.9955, 0.4544], ["O", 0.0283, 0.0356, 0.4746], ["O", 0.6409, 0.1021, 0.6474], ["O", 0.4711, 0.1488, 0.9114], ["Sr", 0.0742, 0.0287, 0.8252], ["Si", 0.0395, 0.9087, 0.5391], ["Sr", 0.9409, 0.6528, 0.5203], ["O", 0.5611, 0.1648, 0.2067], ["Si", 0.4806, 0.8202, 0.0308], ["Si", 0.298, 0.3976, 0.7855], ["O", 0.9993, 0.8099, 0.8895], ["Si", 0.7729, 0.9792, 0.0828], ["Si", 0.9575, 0.129, 0.1258], ["Sr", 0.4945, 0.619, 0.8254], ["O", 0.9701, 0.2613, 0.163], ["O", 0.168, 0.1341, 0.6859], ["O", 0.1383, 0.34, 0.5868], ["Si", 0.0116, 0.5524, 0.2395], ["O", 0.4918, 0.9441, 0.5859], ["O", 0.7809, 0.8094, 0.8655], ["O", 0.1955, 0.7249, 0.0161], ["O", 0.8026, 0.4739, 0.4978], ["Si", 0.9848, 0.3133, 0.2893], ["Si", 0.6667, 0.8675, 0.8923], ["O", 0.4062, 0.9816, 0.7848], ["Sr", 0.2022, 0.0035, 0.1301], ["O", 0.8984, 0.5235, 0.1664], ["O", 0.1089, 0.823, 0.1873], ["O", 0.049, 0.4312, 0.2925], ["Si", 0.8901, 0.7996, 0.9532], ["Si", 0.4771, 0.8933, 0.7122], ["O", 0.999, 0.9302, 0.6648], ["Si", 0.3862, 0.7877, 0.2548], ["Si", 0.7276, 0.4437, 0.9551], ["Si", 0.2227, 0.2338, 0.6213], ["Sr", 0.9328, 0.831, 0.2652], ["O", 0.391, 0.7483, 0.9521], ["Si", 0.0826, 0.4183, 0.6808], ["O", 0.1563, 0.8464, 0.5276], ["O", 0.87, 0.1555, 0.7483], ["Sr", 0.7191, 0.1255, 0.2962], ["Si", 0.3796, 0.0227, 0.9138], ["Si", 0.5759, 0.0456, 0.5424], ["O", 0.9956, 0.6435, 0.335], ["Si", 0.3815, 0.2311, 0.9694], ["O", 0.3475, 0.3469, 0.9052], ["O", 0.3753, 0.2229, 0.3077], ["O", 0.2868, 0.1956, 0.5066], ["O", 0.0701, 0.5511, 0.6533], ["O", 0.5948, 0.7837, 0.9709], ["O", 0.6233, 0.4559, 0.8498], ["O", 0.0371, 0.0881, 0.0335], ["O", 0.4042, 0.2767, 0.0963], ["O", 0.4574, 0.9525, 0.0093], ["O", 0.3208, 0.2997, 0.6944], ["O", 0.7136, 0.5404, 0.0492], ["O", 0.5215, 0.3772, 0.2693], ["O", 0.8134, 0.4975, 0.854], ["O", 0.872, 0.894, 0.0524], ["O", 0.2912, 0.6935, 0.2187], ["Si", 0.7986, 0.3435, 0.4536], ["O", 0.3467, 0.5174, 0.7512], ["O", 0.1816, 0.0565, 0.3223], ["Sr", 0.2568, 0.6787, 0.6241], ["Sr", 0.0636, 0.6156, 0.8829], ["O", 0.7353, 0.6849, 0.4891], ["O", 0.9729, 0.0593, 0.2516], ["O", 0.4868, 0.7764, 0.1595], ["O", 0.7488, 0.3387, 0.7086], ["O", 0.8259, 0.1059, 0.0956], ["O", 0.4422, 0.7716, 0.3775], ["O", 0.8824, 0.6773, 0.0166], ["O", 0.7379, 0.316, 0.9814], ["O", 0.6798, 0.5482, 0.6569], ["O", 0.5928, 0.5134, 0.4451], ["O", 0.7233, 0.9443, 0.1994], ["Si", 0.8097, 0.6153, 0.1166], ["Si", 0.6979, 0.5622, 0.5186], ["O", 0.4832, 0.1198, 0.4703], ["O", 0.213, 0.7299, 0.8055], ["O", 0.2926, 0.1225, 0.9645], ["O", 0.3395, 0.9117, 0.239], ["Si", 0.0653, 0.0932, 0.3582], ["O", 0.1626, 0.411, 0.7978], ["Si", 0.1736, 0.7142, 0.1523], ["Si", 0.3985, 0.222, 0.4435], ["Sr", 0.8241, 0.007, 0.6028], ["Si", 0.4698, 0.2553, 0.2162], ["O", 0.9629, 0.3646, 0.7096], ["O", 0.9355, 0.8459, 0.4718], ["O", 0.8594, 0.3243, 0.3364], ["O", 0.2634, 0.9246, 0.9251], ["Si", 0.2628, 0.7866, 0.9167], ["O", 0.4625, 0.3394, 0.4789], ["O", 0.7695, 0.702, 0.2065], ["Sr", 0.6663, 0.174, 0.8473], ["Si", 0.7206, 0.4624, 0.756], ["O", 0.6937, 0.9834, 0.9648]]}, "run_times": ["r²SCAN and HSE06 on the channel's crystal in our DFT code (4 atoms): 11 s on 16 vCPUs (Intel Xeon).", "melt, quench and vibrations of the glass with PET-MAD, 6 runs (108 atoms): 1,005 to 2,732 s each on 4 vCPUs (AMD EPYC, Intel Xeon).", "r²SCAN relaxation of the glass in our DFT code, 6 runs (108 atoms): 101 to 425 s each on 16 vCPUs (AMD EPYC, Intel Xeon).", "levels of the glass in our DFT code, once with HSE06 and twice with dielectric-dependent PBE0, 6 runs (108 atoms): 180 to 678 s each on 16 vCPUs (AMD EPYC, Intel Xeon).", "melt and quench of the insulator on the channel with PET-MAD, 10 runs (293 atoms): 996 to 2,122 s each on 16 vCPUs (AMD EPYC, Intel Xeon).", "r²SCAN relaxation of the stack in our DFT code, 10 runs (383 atoms): 360 to 861 s each on 16 vCPUs (AMD EPYC, Intel Xeon)."]}